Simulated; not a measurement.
{"formula": "Sr4SnO6", "space_group": "R-3c", "property": "phonon spectrum", "method": {"name": "harmonic phonons by finite displacements in r²SCAN", "program": "The DFT code for the forces and phonopy 4.13 for the interpolation, with our own scripts for the force constants and sums", "known_error": "In our tests of r²SCAN on insulators without moments, the highest optical frequency at Γ, without any longitudinal shift, was typically 1.3% from the measured one (91 crystals) and the entropy at 298 K 1.2% (62), with nine in ten within about 6 and 4%, but one soft polar mode was 30% too low."}, "notes": ["The force constants are from frozen waves at 4 distinct wavevectors, on a superlattice that is at least 13 Å across.", "The LO–TO splitting is from Born charges and ε∞ found by perturbation theory with r²SCAN.", "The sums over the modes are given whether or not the crystal survives to each temperature, and leave out anharmonicity and thermal expansion.", "An instability between the calculated wavevectors could be missed, as could a weak one to a uniform strain.", "The Debye temperature is that of a Debye spectrum with the same mean frequency, and can lie far from the usual one, which rests on the sound waves.", "The dispersion's lines are in the reciprocal axes of the conventional cell, and run from Γ up to the wave that doubles the primitive cell. A point with * is interpolated, which is least sure for the lowest branches, and can make a real mode imaginary. At ζ = 0 the longitudinal modes have their shift for that direction.", "Wavevectors q are in the reciprocal axes of the conventional cell.", "The values leave out spin–orbit coupling.", "The remaining notes are on the crystal's structure and ground state.", "The gap in r²SCAN is typically 20 to 30% too narrow, by our tests."], "structure": {"cell": {"a": 9.895, "c": 12.044}, "sites": [["Sr", "6a", 0, 0, 0.25], ["Sr", "18e", 0.3597, 0, 0.25], ["Sn", "6b", 0, 0, 0], ["O", "36f", 0.0275, 0.1851, 0.3987]], "relaxed_in": "r²SCAN", "starting_structure": "a calculated one from the Alexandria database"}, "values": {"has_imaginary_modes": false, "highest_frequency_cm-1": 572, "optical_frequencies_at_gamma_cm-1": [73, 73, 97, 97, 107, 110, 110, 111, 111, 113, 113, 126, 136, 145, 145, 148, 148, 162, 166, 166, 174, 176, 176, 182, 182, 192, 208, 210, 229, 245, 245, 263, 263, 266, 273, 279, 279, 300, 300, 326, 350, 350, 353, 353, 378, 380, 380, 381, 381, 419, 432, 432, 445, 454, 454, 464, 479, 479, 491, 491, 513, 559, 569], "frequencies_at_zone_boundary_cm-1": {"q = (1/2, 0, 1/2)": [57, 57, 71, 71, 98, 98, 107, 107, 114, 114, 115, 115, 117, 117, 128, 128, 133, 133, 140, 140, 156, 156, 166, 166, 172, 172, 182, 182, 196, 196, 240, 240, 249, 249, 259, 259, 267, 267, 289, 289, 302, 302, 346, 346, 349, 349, 360, 360, 371, 371, 410, 410, 429, 429, 445, 445, 451, 451, 477, 477, 497, 497, 536, 536, 566, 566], "q = (0, 1/2, 1)": [68, 71, 84, 89, 91, 92, 95, 99, 106, 107, 114, 114, 116, 132, 134, 134, 136, 140, 142, 151, 156, 160, 166, 166, 173, 174, 178, 186, 187, 194, 222, 227, 242, 243, 250, 260, 268, 282, 284, 300, 300, 318, 334, 342, 342, 349, 350, 362, 369, 376, 378, 400, 408, 429, 454, 458, 461, 469, 484, 485, 486, 498, 529, 544, 563, 571], "q = (0, 0, 3/2)": [91, 91, 91, 91, 97, 97, 105, 105, 105, 105, 124, 124, 124, 124, 127, 127, 136, 136, 151, 151, 151, 151, 153, 153, 172, 172, 172, 172, 188, 188, 239, 239, 239, 239, 255, 255, 275, 275, 306, 306, 306, 306, 339, 339, 339, 339, 359, 359, 360, 360, 360, 360, 436, 436, 436, 436, 466, 466, 510, 510, 514, 514, 514, 514, 568, 568]}, "dispersion_cm-1": {"(ζ, 0, 0)": {"ζ = 0": [0, 0, 0, 73, 73, 97, 102, 107, 110, 110, 111, 112, 113, 113, 126, 136, 145, 145, 148, 148, 162, 166, 173, 174, 176, 176, 182, 192, 208, 210, 222, 229, 245, 245, 263, 263, 266, 273, 279, 300, 300, 303, 326, 350, 350, 353, 376, 378, 380, 380, 381, 419, 432, 432, 443, 445, 453, 458, 464, 479, 479, 491, 513, 559, 560, 569], "ζ = 3/4*": [72, 75, 79, 81, 96, 96, 100, 100, 104, 106, 112, 115, 117, 125, 131, 135, 138, 142, 147, 147, 149, 154, 162, 165, 169, 176, 177, 184, 195, 196, 223, 227, 237, 248, 252, 263, 268, 280, 295, 297, 301, 314, 333, 341, 344, 346, 351, 360, 363, 371, 390, 394, 416, 423, 450, 454, 458, 467, 487, 490, 498, 506, 529, 537, 563, 571], "ζ = 3/2": [68, 71, 84, 89, 91, 92, 95, 99, 106, 107, 114, 114, 116, 132, 134, 134, 136, 140, 142, 151, 156, 160, 166, 166, 173, 174, 178, 186, 187, 194, 222, 227, 242, 243, 250, 260, 268, 282, 284, 300, 300, 318, 334, 342, 342, 349, 350, 362, 369, 376, 378, 400, 408, 429, 454, 458, 461, 469, 484, 485, 486, 498, 529, 544, 563, 571]}, "(ζ, ζ, 0)": {"ζ = 0": [0, 0, 0, 73, 73, 97, 102, 107, 110, 110, 111, 112, 113, 113, 126, 136, 145, 145, 148, 148, 162, 166, 173, 174, 176, 176, 182, 192, 208, 210, 222, 229, 245, 245, 263, 263, 266, 273, 279, 300, 300, 303, 326, 350, 350, 353, 376, 378, 380, 380, 381, 419, 432, 432, 443, 445, 453, 458, 464, 479, 479, 491, 513, 559, 560, 569], "ζ = 1/3*": [57, 65, 70, 85, 92, 93, 99, 103, 106, 111, 112, 116, 121, 122, 123, 132, 135, 143, 146, 148, 155, 164, 167, 169, 172, 176, 178, 189, 192, 205, 224, 229, 241, 243, 249, 262, 268, 278, 287, 295, 299, 315, 329, 343, 350, 353, 355, 365, 366, 378, 382, 407, 413, 432, 445, 453, 457, 463, 480, 486, 496, 497, 520, 548, 561, 571], "ζ = 1/2": [68, 71, 84, 89, 91, 92, 95, 99, 106, 107, 114, 114, 116, 132, 134, 134, 136, 140, 142, 151, 156, 160, 166, 166, 173, 174, 178, 186, 187, 194, 222, 227, 242, 243, 250, 260, 268, 282, 284, 300, 300, 318, 334, 342, 342, 349, 350, 362, 369, 376, 378, 400, 408, 429, 454, 458, 461, 469, 484, 485, 486, 498, 529, 544, 563, 571]}, "(0, 0, ζ)": {"ζ = 0": [0, 0, 0, 73, 73, 97, 97, 107, 110, 111, 111, 113, 113, 114, 132, 136, 145, 145, 148, 148, 162, 166, 166, 174, 176, 176, 182, 182, 192, 208, 210, 229, 245, 245, 263, 263, 273, 279, 279, 287, 300, 300, 350, 350, 353, 353, 378, 380, 380, 381, 381, 419, 432, 432, 440, 445, 453, 453, 479, 479, 491, 491, 513, 559, 561, 569], "ζ = 3/4*": [62, 62, 82, 82, 95, 99, 99, 100, 101, 101, 110, 117, 117, 121, 127, 134, 139, 139, 149, 149, 152, 161, 161, 166, 166, 171, 180, 182, 184, 184, 238, 238, 244, 247, 257, 257, 267, 287, 291, 291, 305, 305, 340, 341, 341, 349, 349, 363, 363, 388, 388, 411, 411, 413, 443, 465, 465, 465, 478, 478, 499, 516, 516, 545, 564, 570], "ζ = 3/2": [91, 91, 91, 91, 97, 97, 105, 105, 105, 105, 124, 124, 124, 124, 127, 127, 136, 136, 151, 151, 151, 151, 153, 153, 172, 172, 172, 172, 188, 188, 239, 239, 239, 239, 255, 255, 275, 275, 306, 306, 306, 306, 339, 339, 339, 339, 359, 359, 360, 360, 360, 360, 436, 436, 436, 436, 466, 466, 510, 510, 514, 514, 514, 514, 568, 568]}}, "density_of_states": {"bin_width_cm-1": 40, "percent_of_modes": [0, 4, 15, 13, 12, 3, 9, 6, 8, 6, 5, 7, 5, 3, 3]}, "mean_frequency_cm-1": 266, "mean_frequency_by_element_cm-1": {"Sr": 141, "Sn": 213, "O": 359}, "debye_temperature_of_the_mean_frequency_K": 511, "widest_gap_cm-1": 8, "branch_groups": [{"branches": 42, "range_cm-1": [0, 318], "kinetic_energy_percent": {"Sr": 56, "O": 32, "Sn": 12}}, {"branches": 24, "range_cm-1": [326, 572], "kinetic_energy_percent": {"O": 93}}], "zero_point_energy_meV_per_atom": 49.6, "vibrational_free_energy_meV_per_atom": {"50 K": 49, "100 K": 47, "200 K": 34, "298 K": 13, "600 K": -93, "1000 K": -290}, "vibrational_entropy_J_per_K_mol_atoms": {"50 K": 1.9, "100 K": 7.0, "200 K": 17.1, "298 K": 25.0, "600 K": 41.0, "1000 K": 53.4}, "isochoric_heat_capacity_J_per_K_mol_atoms": {"50 K": 4.4, "100 K": 10.8, "200 K": 18.1, "298 K": 21.2, "600 K": 23.9, "1000 K": 24.6}, "isochoric_specific_heat_at_298_K_J_per_g_K": 0.413, "mean_on_site_force_constant_N_per_m": {"Sr": 124, "Sn": 418, "O": 135}, "rms_displacement_along_one_axis_at_298_K_Å": {"Sr": 0.083, "Sn": 0.061, "O": 0.089}, "rms_displacement_along_one_axis_at_0_K_Å": {"Sr": 0.04, "Sn": 0.03, "O": 0.059}, "rms_displacement_by_axis_at_298_K_Å": {"Sr": {"c": 0.079, "perpendicular to c": 0.085}, "Sn": {"c": 0.056, "perpendicular to c": 0.063}, "O": {"c": 0.082, "perpendicular to c": 0.092}}}, "ground_state": {"method": "r²SCAN", "program": "dft", "energy_above_hull_meV_per_atom": 25, "magnetic_order": "none"}, "notes_on_the_results": {"notes": ["The optical frequencies at Γ are without the shift of the longitudinal modes, which takes none above the highest.", "The zone's boundary is listed only where a wave doubles the cell. The softest mode there has 76% of its kinetic energy on Sr, 13% on O and 11% on Sn, and moves the atoms mostly perpendicular to c. Sr moves furthest."]}, "run_times": {"this_property": ["r²SCAN single point, 15 runs (22 atoms, 32 k-points): 12 to 29 s each on 4 vCPUs (AMD EPYC), summing to 6.4 min.", "r²SCAN single point, 42 runs (44 atoms, 16 k-points): 13 to 23 s each on 16 vCPUs, summing to 13 min.", "r²SCAN DFPT permittivity and Born charges with their ground state (22 atoms, 32 k-points, further k-points of its own for the field's response): 27 s on 4 vCPUs (AMD EPYC 9R45).", "phonopy, phonon spectrum and thermal properties from given force constants (22 atoms): 5 s on 4 vCPUs (Intel Xeon).", "phonopy, phonon density of states from given force constants (22 atoms): 2 s on 4 vCPUs (Intel Xeon).", "phonopy, phonon dispersion from given force constants (22 atoms): 2 s on 4 vCPUs (Intel Xeon).", "Together these used 3.8 vCPU-hours."]}}